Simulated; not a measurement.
{"formula": "ZrNiSn", "space_group": "F-43m", "property": "the elastic constants, and the bulk, shear and Young's moduli", "method": {"name": "small strains, starting from the crystal as relaxed in rev-vdW-DF2", "program": "VASP 6.6.1", "run_in": "rev-vdW-DF2", "as_run": ["VASP strained the relaxed crystal, in rev-vdW-DF2."], "in_general": "The cell is strained slightly along each independent direction, its atoms are relaxed, and the elastic constants are read from the stresses, in the ground state's own method and magnetic order. The moduli are Hill's means for a dense polycrystal at 0 K. They say how a perfect crystal gives at first, and nothing of when it yields or breaks. Our DFT code, VASP or ABINIT gives the forces and stresses, and our own scripts fit the constants to them. Outside our DFT code they also relax the atoms, and they correct VASP's stress for its cutoff."}, "notes": ["VASP strained the relaxed crystal, in rev-vdW-DF2."], "values": {"bulk_modulus_in_GPa": 128, "shear_modulus_in_GPa": 75, "Young's_modulus_in_GPa": 188}, "structure": {"cell": {"a": 6.112}, "sites": [["Zr", "4a", 0, 0, 0], ["Ni", "4c", 0.25, 0.25, 0.25], ["Sn", "4b", 0.5, 0.5, 0.5]], "relaxed_in": "rev-vdW-DF2", "starting_structure": "a calculated one from the Materials Project"}, "notes_on_the_results": {"notes": ["Elastic constants in GPa (atoms relaxed under strains of about 1%): C₁₁ = 243, C₁₂ = 70.0, C₄₄ = 67.9.", "A polycrystal, by Hill's mean: bulk modulus 128 GPa, shear modulus 74.9 GPa, Young's modulus 188 GPa, Poisson's ratio 0.25."]}, "run_times": {"this_calculation": ["The learned potential PET-OMat, finite-difference Hessian to precondition DFT's relaxation, 2 runs (3 atoms): 8 to 10 s each on 4 vCPUs (Intel Xeon).", "VASP, rev-vdW-DF2 relaxation in a fixed cell for the elastic constants, 2 runs (3 atoms, 1,024 k-points, 3 steps): 2.6 to 2.7 min each on 16 vCPUs (AMD EPYC).", "Together these used 86 vCPU-minutes."]}}